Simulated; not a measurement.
{"formula": "WN2", "space_group": "P6_422", "property": "phonon spectrum", "method": {"name": "harmonic phonons by finite displacements in r²SCAN", "program": "Our DFT code for the forces and phonopy 4.13 for the interpolation, with our own scripts for the force constants and sums", "known_error": "In our tests of r²SCAN, 11 of 136 crystals with a measured structure had an imaginary mode, and in 7 crystals whose lowest mode was at 20i to 73i cm⁻¹, VASP's lay within 9 cm⁻¹ of it."}, "notes": ["The force constants are from frozen waves at 4 distinct wavevectors, on a superlattice that is at least 11 Å across. 2 further waves were calculated apart, and the interpolation doesn't use them.", "The LO–TO splitting is from Born charges and ε∞ found by perturbation theory in our DFT code with r²SCAN.", "Wavevectors q are in the reciprocal axes of the conventional cell.", "The values leave out spin–orbit coupling.", "The remaining notes are on the crystal's structure and ground state.", "The gap in r²SCAN is typically 20 to 30% too narrow, by our tests."], "caution": "Some of these results are doubtful; see the notes after them.", "values": {"has_imaginary_modes": null, "highest_frequency_cm-1": 1224, "optical_frequencies_at_gamma_cm-1": [28, 72, 72, 174, 174, 184, 249, 249, 262, 327, 352, 352, 357, 384, 384, 443, 462, 462, 670, 708, 708, 756, 1199, 1199], "frequencies_at_zone_boundary_cm-1": {"A": [9, 42, 42, 97, 97, 113, 127, 127, 129, 232, 268, 268, 350, 350, 364, 373, 404, 404, 416, 416, 481, 722, 722, 748, 1131, 1131, 1224], "M": [10, 46, 67, 104, 114, 116, 135, 174, 199, 220, 265, 294, 310, 313, 360, 367, 384, 406, 413, 444, 484, 716, 795, 819, 1122, 1169, 1197], "L": [11, 37, 53, 83, 107, 142, 171, 175, 194, 210, 263, 300, 303, 324, 355, 360, 375, 389, 440, 456, 473, 734, 737, 782, 1114, 1169, 1200]}, "dispersion_cm-1": {"(ζ, 0, 0)": {"ζ = 0": [0, 0, 0, 28, 72, 72, 174, 174, 184, 249, 249, 262, 327, 352, 352, 357, 384, 384, 443, 462, 464, 670, 708, 756, 1075, 1199, 1199], "ζ = 1/4": [11, 27, 71, 73, 79, 110, 158, 159, 186, 248, 253, 273, 317, 342, 359, 362, 383, 390, 427, 456, 477, 714, 730, 804, 1096, 1187, 1198], "ζ = 1/2": [10, 46, 67, 104, 114, 116, 135, 174, 199, 220, 265, 294, 310, 313, 360, 367, 384, 406, 413, 444, 484, 716, 795, 819, 1122, 1169, 1197]}, "(ζ, ζ, 0)": {"ζ = 0": [0, 0, 0, 28, 72, 72, 174, 174, 184, 249, 249, 262, 327, 352, 352, 357, 384, 384, 443, 462, 464, 670, 708, 756, 1075, 1199, 1199], "ζ = 1/3*": [45, 73, 73, 102, 113, 113, 132, 180, 180, 240, 240, 280, 331, 337, 337, 364, 393, 393, 430, 430, 487, 772, 807, 807, 1125, 1125, 1219], "ζ = 1/2": [10, 46, 67, 104, 114, 116, 135, 174, 199, 220, 265, 294, 310, 313, 360, 367, 384, 406, 413, 444, 484, 716, 795, 819, 1122, 1169, 1197]}, "(0, 0, ζ)": {"ζ = 0": [0, 0, 0, 28, 72, 72, 174, 174, 184, 249, 249, 262, 327, 352, 352, 357, 384, 384, 443, 462, 462, 708, 708, 756, 1079, 1199, 1199], "ζ = 1/4*": [5, 33, 35, 57, 68, 99, 148, 154, 167, 238, 260, 268, 335, 357, 357, 371, 378, 394, 436, 437, 477, 702, 733, 746, 1095, 1169, 1217], "ζ = 1/2": [9, 42, 42, 97, 97, 113, 127, 127, 129, 232, 268, 268, 350, 350, 364, 373, 404, 404, 416, 416, 481, 722, 722, 748, 1131, 1131, 1224]}}, "density_of_states": {"bin_width_cm-1": 100, "percent_of_modes": [15, 17, 12, 20, 13, 0, 0, 10, 1, 0, 2, 6, 4], "percent_imaginary": 0.9}, "mean_frequency_cm-1": null, "zero_point_energy_meV_per_atom": null, "vibrational_entropy_J_per_K_mol_atoms": null, "isochoric_heat_capacity_J_per_K_mol_atoms": null}, "structure": {"cell": {"a": 5.807, "c": 6.391}, "sites": [["W", "3c", 0.5, 0, 0], ["N", "6j", 0.2112, 0.4224, 0.5]], "relaxed_in": "r²SCAN", "starting_structure": "a calculated one from the Materials Project"}, "ground_state": {"method": "r²SCAN", "program": "our DFT code", "energy_above_hull_meV_per_atom": 173, "magnetic_order": "none"}, "notes_on_the_results": {"notes": ["It isn't settled whether any mode is imaginary. Although no mode is imaginary at the wavevectors that were calculated, the interpolation makes 0.9% of the modes between them imaginary, down to 42i cm⁻¹. Calculated directly at q = (1/4, 0, 0), where it gave 40i, the lowest mode is 11 cm⁻¹. At its other dips, calculated directly, the lowest mode is 11 cm⁻¹ at H and 23 cm⁻¹ at q = (1/5, 1/5, 1/5).", "The optical frequencies at Γ are without the shift of the longitudinal modes, which takes none above the highest.", "The zone's boundary is listed only where a wave doubles the cell. The softest mode there has 80% of its kinetic energy on W and 20% on N, and moves the atoms mostly perpendicular to c. N moves furthest.", "The sums over the modes don't count as values, since they need every mode to be real, which is in doubt. With every imaginary mode, which is 0.9% of all, taken as a real one of the same size, the sums over the zone give a mean frequency of 406 cm⁻¹, a zero-point energy of 75.5 meV per atom, and at 298 K an entropy of 22.8 and a heat capacity of 18.1 J/(K·mol of atoms). The lowest gap in the spectrum runs from 487 to 670 cm⁻¹.", "The dispersion's lines are in the reciprocal axes of the conventional cell, and run from Γ up to the wave that doubles the primitive cell. A point with * is interpolated, which is least sure for the lowest branches, and can make a real mode imaginary. At ζ = 0 the longitudinal modes have their shift for that direction. Here the interpolation may well make the lowest modes too soft.", "The remaining notes are on the crystal's structure and ground state.", "Another structure of this formula, one from the Materials Project in space group P6_3/mmc, lies 66 meV per atom below the crystal."]}, "run_times": {"this_property": ["Our DFT code, r²SCAN single point, 4 runs (9 atoms): from 12 s (162 k-points) to 29 s (128 k-points) on 4 vCPUs (AMD EPYC), summing to 72 s.", "Our DFT code, r²SCAN single point, 49 runs: from 9 s (9 atoms, 6×6×6 k-mesh) to 69 s (54 atoms, 3×3×3 k-mesh) on 16 vCPUs (AMD EPYC), summing to 20 min.", "Our DFT code, r²SCAN DFPT permittivity and Born charges with their ground state (9 atoms, 135 k-points, 600-point k-mesh for the density and further k-points of its own for the field's response): 53 s on 4 vCPUs (AMD EPYC 9R45).", "phonopy, phonon spectrum and thermal properties from given force constants (9 atoms): 2 s on 4 vCPUs (AMD EPYC).", "phonopy, phonon density of states from given force constants (9 atoms): 2 s on 4 vCPUs (AMD EPYC).", "phonopy, phonon dispersion from given force constants (9 atoms): 1 s on 4 vCPUs (AMD EPYC).", "Together these used 5.6 vCPU-hours."]}}